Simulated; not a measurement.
{"formula": "LaCo6As4", "space_group": "P-6m2", "property": "magnetic moments under pressure", "method": {"name": "r²SCAN, from cells of slightly less and more volume with the shape and atoms relaxed, at 0 K", "program": "dft", "known_error": "In our tests of r²SCAN on three strongly magnetic metals, the net moment's fall with pressure was within 12% of the measured one in two of them, but three times too small in YFe₂, and in 29 crystals whose d ln m/d ln V was 1 or more, another meta-GGA found no magnetic order in half, and typically differed by a factor of two in the rest."}, "notes": ["The remaining notes are on the crystal's structure and ground state.", "r²SCAN puts the magnetic metals Cr, Fe and Co too low in energy beside many of their compounds, so one that has been made can seem unstable, most of all where that element is among its competing phases.", "r²SCAN can give a metal moments that are too large, or that the real one lacks, and can choose the wrong order."], "caution": "The crystal's structure or ground state is in some doubt; see the notes after the results.", "structure": {"cell": {"a": 6.824, "c": 3.838}, "sites": [["La", "1a", 0, 0, 0], ["Co", "3j", 0.5375, 0.4625, 0], ["Co", "3k", 0.2086, 0.7914, 0.5], ["As", "1c", "1/3", "2/3", 0], ["As", "3k", 0.8097, 0.1903, 0.5]], "relaxed_in": "r²SCAN", "starting_structure": "a calculated one from the Alexandria database"}, "values": {"log_moment_slope_with_log_volume": 3.68, "hydrostatic_bulk_modulus_GPa": 107}, "ground_state": {"method": "r²SCAN", "program": "dft", "energy_above_hull_meV_per_atom": 129, "magnetic_order": "antiferromagnetic"}, "notes_on_the_results": {"notes": ["With 2% less and more volume (steps of 0.02 in ln V), and the shape and atoms relaxed, in the same magnetic order, the pressure changes by +2.10 and −2.19 GPa, which is a bulk modulus of 107 GPa. Each 1% of volume changes a by 0.27% and c by 0.46%.", "The integral of the spin density's size, which is 0.75 μB per atom, changes by −8.60% when squeezed and by +6.11% when stretched, so d ln m/d ln V is 3.68.", "The remaining notes are on the crystal's structure and ground state.", "In its magnetic order, a distortion shifts atoms by up to 0.02 Å, which is averaged out in the structure that is given."]}, "run_times": {"this_property": ["r²SCAN relaxation in a fixed cell, 8 runs (22 atoms, 270 k-points, spin-polarised): from 2.2 min (3 steps) to 3.9 min (5 steps) on 16 vCPUs (Intel Xeon), summing to 25 min."]}}